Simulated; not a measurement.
{"series": "Sc(acac)3* → Sc(acac)2* + acac* (acac is acetylacetonate, C5H7O2) on Al₃Sc(111)", "what_changes": "the layer that covers the face", "about": "These values are gathered from the members' own records, and the series may have further members that aren't given here. A pair of members is compared in the methods that have both. The methods disagree on it if two put it in opposite orders, each by more than any stated margin, and it's otherwise too close to tell if one is within that margin. Signs are counted likewise. A percentage is null where the mean size is within the margin. Agreement between methods doesn't show that they're right.", "quantities": [{"quantity": "the top above the free molecule, in eV", "methods_and_checks": ["Plane-wave PAW DFT. rev-vdW-DF2 made the structures and vibrations, from starts that learned potentials proposed, and r²SCAN+rVV10, optB88-vdW and RPBE are single points on those structures. optB88-vdW is close kin to rev-vdW-DF2, so their agreement shows little. RPBE has no dispersion, so it binds large fragments too weakly, to the slab and to each other. A star marks what is adsorbed. Energies are electronic, with no zero-point energy unless they say so. PET-MAD ran with D3 dispersion. A covered cell keeps its whole layer, and no barrier to getting through that is counted. Against 15 barriers of small molecules on Ru, Rh, Ir and NiAl, derived from measurements (three are those of functionals that match molecular beams, one of them RPBE), the mean absolute error was 0.41 eV (46% of the mean size) in rev-vdW-DF2, 0.50 (55%) in r²SCAN+rVV10, 0.35 (39%) in optB88-vdW and 0.16 (18%) in RPBE. On average rev-vdW-DF2 put the 7 from the gas 0.56 eV (77%) too low, the 5 splittings on the surface 0.29 eV (31%) too low and the 3 recombinations 0.28 eV (22%) too high. In rev-vdW-DF2, 29 differences between them of over 0.2 eV (0.87 on average) were 58% off, and 86% had the right sign. So rev-vdW-DF2 missed our pass mark (0.2 eV and 25%, with differences under 50% off and 85% right in sign). RPBE met it. Trends between faces are barely tested. No measured case had a halogen, a precursor or a large ligand, or was on Mo or a silicide. That check is of clean faces. Among spectators only two values were checked, water's binding among O on Ru and CO's barrier to burning among O on Rh (with 0.44 of a layer, against the measured 0.5), and the mean absolute error was 0.18 eV (20% of the mean size) in rev-vdW-DF2, 0.33 (37%) in r²SCAN+rVV10, 0.18 (21%) in optB88-vdW and 0.27 (30%) in RPBE. These are too few for a pass."], "members": [{"member": "none", "rev-vdW-DF2": -2.37, "r²SCAN+rVV10": -2.38, "optB88-vdW": -2.57, "RPBE": 0.96}, {"member": "acac*, 3 in the cell, or 1.5 a nm² (acac is acetylacetonate, C5H7O2)", "note": "Its own record lists doubts.", "rev-vdW-DF2": -1.43, "r²SCAN+rVV10": -1.18, "optB88-vdW": -1.78, "RPBE": 2.21}, {"member": "CH3CH(CH2)CH3*, 5 in the cell, or 2.5 a nm² (CH3CH(CH2)CH3 is isobutyl, C4H9)", "note": "On the lowest proposed path DFT found no saddle, and its products relaxed straight back to the reactants. The path may rise further, so the barrier is a lower bound for it. Its own record lists doubts. ", "optB88-vdW": -0.93, "RPBE": 4.53}, {"member": "C2H5*, 7 in the cell, or 3.4 a nm²", "note": "Its own record lists doubts.", "rev-vdW-DF2": -0.58, "r²SCAN+rVV10": -0.61, "optB88-vdW": -1.07, "RPBE": 3.91}, {"member": "CH3*, 10 in the cell, or 4.9 a nm²", "rev-vdW-DF2": -0.46, "r²SCAN+rVV10": -0.5, "optB88-vdW": -0.88, "RPBE": 3.68}, {"member": "H*, 14 in the cell, or 6.9 a nm²", "note": "Its own record lists doubts.", "rev-vdW-DF2": -1.06, "r²SCAN+rVV10": -0.91, "optB88-vdW": -1.34, "RPBE": 2.22}, {"member": "Sc*, 21 in the cell, or 10.3 a nm²", "note": "Its own record lists doubts.", "rev-vdW-DF2": -11.19, "r²SCAN+rVV10": -11.68, "optB88-vdW": -11.58, "RPBE": -5.8}, {"member": "Al*, 31 in the cell, or 15.3 a nm²", "note": "The reactants are still whole on both sides of this saddle, so it only changes how they're bound. Its own record lists doubts.", "rev-vdW-DF2": -1.45, "r²SCAN+rVV10": -1.4, "optB88-vdW": -1.77, "RPBE": 1.35}]}]}